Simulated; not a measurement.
{"formula": "MoPd2Zn", "space_group": "P4/mmm", "property": "plasma frequency and Fermi velocity", "method": {"name": "r²SCAN", "program": "The DFT code and BoltzTraP2 26.3.1", "known_error": "In our tests on 28 metals, its plasma frequencies missed the measured ones by 13% in the median and were mostly too high, most of all in the magnets Fe and FeSn, at 1.7 and 2.6 times the measured."}, "notes": ["BoltzTraP2 interpolated the bands from 1066 irreducible k-points. The sums over the Fermi surface are at 300 K, without spin–orbit coupling. The plasma frequency is Drude's, unscreened. All electrons are taken to have one mean free path λ, which isn't calculated. Correlations that make electrons heavier are left out.", "These are the figures of the magnetic order that is given, and can change much with that order."], "caution": "The crystal's structure or ground state is in some doubt; see the notes after the results.", "values": {"plasma_frequency_eV": 3.67, "rms_fermi_velocity_1e5_m_per_s": 4.66, "resistivity_times_mean_free_path_1e-16_ohm_m2": 19.5, "lowest_plasma_frequency_eV": 3.58, "highest_plasma_frequency_eV": 3.71, "resistivity_times_mean_free_path_along_best_axis_1e-16_ohm_m2": 17.6, "resistivity_times_mean_free_path_along_worst_axis_1e-16_ohm_m2": 24.8}, "structure": {"cell": {"a": 2.772, "c": 7.522}, "sites": [["Mo", "1a", 0, 0, 0], ["Pd", "2h", 0.5, 0.5, 0.2644], ["Zn", "1b", 0, 0, 0.5]], "relaxed_in": "r²SCAN", "starting_structure": "a calculated one from the Alexandria database"}, "ground_state": {"method": "r²SCAN", "program": "dft", "energy_above_hull_meV_per_atom": 96, "magnetic_order": "antiferromagnetic"}, "notes_on_the_results": {"notes": ["The plasma frequency is 3.71 eV in the ab plane and 3.58 along c, with a root mean square of 3.67. On their own k-mesh, these sums have 0.34 states per eV and atom at the Fermi level.", "The resistivity times λ is 17.6 × 10⁻¹⁶ Ω m² in the ab plane and 24.8 along c, with a harmonic mean of 19.5.", "The remaining notes are on the crystal's structure and ground state.", "Only some starts reach its moments, and DFT often gives such a metal moments that the real one lacks, so this one's may not be real."]}, "run_times": {"this_property": ["r²SCAN single point with band energies, 8 runs (8 atoms, 1,728 k-points, spin-polarised): from 19 s (bands at 161 k-points) to 33 s (bands at 320 k-points) on 16 vCPUs (AMD EPYC), summing to 3.6 min.", "BoltzTraP2, band interpolation and Boltzmann transport, 4 runs (8 atoms): from 10 s (8 bands, 72 irreducible k-points) to 20 s (10 bands, 456 irreducible k-points) on 4 vCPUs (AMD EPYC), summing to 60 s.", "Together these used 62 vCPU-minutes."]}}